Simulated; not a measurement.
{"formula": "NbPd2Zn3", "space_group": "P4/mmm", "property": "orbital make-up of the electronic states", "method": {"name": "r²SCAN, with Löwdin's projections of the states", "program": "our DFT code", "known_error": "In our tests on 61 crystals, our DFT code and VASP agreed within 0.05 eV on a centre and 1 point on a share nine times in ten, but another choice of orbitals often changes a share by 10 to 60% of itself, and typically moves a centre by 0.1 eV, or by 0.3 for an early metal's d and 0.7 for a metal's p."}, "notes": ["Our DFT code projects the states on free atoms' orbitals, made orthogonal by Löwdin's method, and our own script averages over energy, so counts and shares are approximate.", "A shell's centre is the mean energy of the middle 80% of its filled states, over all its element's atoms, and its marks are the means around their 10% and 90% points. Its count includes its share of the bonds, so a formally empty shell has one too.", "In our tests against measurement (in arXiv:1505.05245 and arXiv:2007.11150), r²SCAN put the d states of Zn and Cd 1.6 to 3.2 eV too high.", "Energies are from the Fermi level, and states are counted down to −12 eV, or −17 for Nb 4d and Zn 3d. A shell may have gaps between its marks, so its centre is a mean and needn't be a level. Weight in a distant band can pull a mark far out, and the centre too.", "Densities of states are of both spins, and are converged to about 5%, except beside narrow peaks and in dips. Those at the Fermi level are averaged over about 0.1 eV, so beside a steep edge they take in its tail.", "The rest of the states lies in shells that aren't named, such as most elements' outer s, or in no orbital, as between the atoms. Most metals' empty p shells aren't projected on, so their neighbours' counts and shares take in part of that weight."], "structure": {"cell": {"a": 2.898, "c": 10.431}, "sites": [["Nb", "1a", 0, 0, 0], ["Pd", "2g", 0, 0, 0.3433], ["Zn", "1d", 0.5, 0.5, 0.5], ["Zn", "2h", 0.5, 0.5, 0.1847]], "relaxed_in": "r²SCAN", "starting_structure": "a calculated one from the Alexandria database"}, "values": {"filled_shells": {"Nb 4d": {"electrons_per_atom": 4.8, "centre_eV": -1.86, "lower_mark_eV": -5.0, "upper_mark_eV": -0.4}, "Pd 4d": {"electrons_per_atom": 9.6, "centre_eV": -3.19, "lower_mark_eV": -5.5, "upper_mark_eV": -1.8}, "Zn 3d": {"electrons_per_atom": 10.0, "centre_eV": -7.3, "lower_mark_eV": -7.7, "upper_mark_eV": -6.6}}, "states_at_the_fermi_level_per_eV_per_atom": 0.28, "mean_states_per_eV_per_atom_in_ranges_from_the_fermi_level": {"−1.5 to 0 eV": 0.52, "−0.3 to 0 eV": 0.37, "0 to 0.3 eV": 0.24, "0 to 1.5 eV": 0.35}, "shares_at_the_fermi_level_percent": {"Nb 4d": 47, "Pd 4d": 16, "Zn 3d": 2, "the rest": 36}, "states_at_the_fermi_level_per_eV_per_atom_of_its_element": {"Nb 4d": 0.78, "Pd 4d": 0.13, "Zn 3d": 0.009}}, "ground_state": {"method": "r²SCAN", "program": "our DFT code", "energy_above_hull_meV_per_atom": 50, "magnetic_order": "none"}, "notes_on_the_results": {"notes": ["Within 1.5 eV of the Fermi level the density of states, per eV and atom and averaged over about 0.1 eV, is highest (0.76) at −0.85 eV. Within 1.5 eV of the Fermi level it is lowest (0.23) at +0.20 eV."]}, "run_times": {"this_property": ["Our DFT code, r²SCAN single point with density of states (6 atoms, 576 k-points, 3,703-point k-mesh for the density of states): 29 s on 4 vCPUs (AMD EPYC)."]}}